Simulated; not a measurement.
{"formula": "Fe2TiSi", "space_group": "Fm-3m", "property": "Seebeck coefficient against doping and temperature", "of": {"carriers": "electrons"}, "method": {"name": "Boltzmann equation at a constant relaxation time, on r²SCAN's bands with spin–orbit coupling", "program": "The DFT code and BoltzTraP2 26.3.1", "known_error": "In our tests on 18 doped crystals with gaps under 1 eV in r²SCAN, it missed 76 measured coefficients by 24 μV/K in the median, and nine in ten by under 100."}, "notes": ["BoltzTraP2 interpolated the bands from 135 k-points that symmetry leaves distinct, and misses further points near the edges by about 1 meV.", "Each mass is that of one parabolic band with as many electrons and the same conductivity or Seebeck coefficient. Those are of the electrons alone, and count the undoped crystal's own among them.", "While one sign of carrier conducts, the coefficient depends on how the relaxation time changes with energy, and not on its length. The second set of values has scattering in proportion to the density of states, which in doped crystals missed measurements by more, nearly always falling short, and sometimes had the wrong sign.", "Doping only moves the Fermi level in the static crystal's bands, which is crude at 10²¹ per cm³. Phonon drag and polarons are left out, and whether the crystal can be so doped or so heated isn't calculated.", "The remaining notes are on the crystal's structure and ground state.", "In an intermetallic compound, boride, carbide or silicide of a transition metal, the gap in r²SCAN can be too wide as well as too narrow."], "caution": "Some of these results are doubtful; see the notes after them.", "structure": {"cell": {"a": 5.644}, "sites": [["Fe", "8c", 0.25, 0.25, 0.25], ["Ti", "4a", 0, 0, 0], ["Si", "4b", 0.5, 0.5, 0.5]], "relaxed_in": "r²SCAN", "starting_structure": "a calculated one from the Materials Cloud three-dimensional crystals database, as copied in the data set Massive Atomic Diversity"}, "values": {"net_doping_per_cm3": [1e+18, 1e+19, 1e+20, 1e+21], "seebeck_coefficient_microvolt_per_K": {"300 K": [-766, -568, -371, -181], "600 K": [-616, -638, -443, -246], "900 K": [185, -159, -468, -284]}, "seebeck_coefficient_with_scattering_by_density_of_states_microvolt_per_K": {"300 K": [-714, -516, -321, -144], "600 K": [360, -556, -404, -211], "900 K": [425, 400, -297, -249]}, "conductivity_over_relaxation_time_1e18_per_ohm_m_s": {"300 K": [0.015, 0.15, 1.5, 14], "600 K": [0.015, 0.12, 1.2, 12], "900 K": [0.24, 0.22, 1.1, 10]}, "undoped_seebeck_coefficient_microvolt_per_K": {"600 K": 316, "900 K": 220}, "undoped_seebeck_coefficient_with_scattering_by_density_of_states_microvolt_per_K": {"600 K": 634, "900 K": 423}, "undoped_conductivity_over_relaxation_time_1e18_per_ohm_m_s": {"600 K": 0.012, "900 K": 0.24}, "undoped_carriers_of_each_sign_per_cm3": {"600 K": 2.3e+17, "900 K": 6.2e+18}, "fermi_level_above_the_conduction_band_bottom_eV": {"300 K": [-0.17, -0.11, -0.05, 0.02], "600 K": [-0.39, -0.27, -0.15, -0.02], "900 K": [-0.49, -0.44, -0.28, -0.09]}, "conductivity_mass_in_electron_masses": {"300 K": [1.9, 1.9, 1.9, 2.0], "600 K": [2.3, 2.3, 2.3, 2.3], "900 K": [2.7, 2.7, 2.7, 2.8]}, "seebeck_mass_in_electron_masses": {"300 K": [8.3, 8.3, 8.3, 8.1], "600 K": [7.3, 7.3, 7.3, 7.1], "900 K": [6.6, 6.6, 6.6, 6.5]}, "highest_power_factor_over_relaxation_time_1e10_W_per_m_K2_s": {"300 K": 47, "600 K": 73, "900 K": 82}, "doping_at_that_power_factor_per_cm3": {"300 K": 1e+21, "600 K": 1e+21, "900 K": 1e+21}, "seebeck_coefficient_at_that_power_factor_microvolt_per_K": {"300 K": -181, "600 K": -246, "900 K": -284}, "gap_of_these_bands_eV": 0.77}, "ground_state": {"method": "r²SCAN", "program": "dft", "energy_above_hull_meV_per_atom": 0, "magnetic_order": "none"}, "notes_on_the_results": {"notes": ["The undoped crystal's own electrons and holes change the coefficient by 10 μV/K or more up to 10¹⁸ per cm³ at 600 K and up to 10²⁰ at 900 K, and the second set's often at heavier doping and lower temperature too. Those values, of which some even have their sign reversed, hang on the gap, and on giving electrons and holes the same relaxation time.", "The bands have a gap of 0.77 eV, against a gap of 0.79 eV without spin–orbit coupling.", "Within 0.3 eV of their bottom, the conduction bands have minima at X (3 valleys), at Γ (one valley, 0.05 eV higher) and at X (3 valleys, 0.28 eV higher). Valleys with a barrier of under 15 meV between them count as one.", "The undoped values hang on the gap, and the coefficient above all on the assumption that electrons and holes have the same relaxation time. At 300 K the gap is too wide for the sums to give them.", "The highest power factor is sought among the dopings of 10¹⁷ to 10²¹ per cm³ that give the coefficient the carriers' own sign, and leave the Fermi level within 0.5 eV of the gap. At 300, 600 and 900 K it is still rising at one of those limits."]}, "run_times": {"this_property": ["r²SCAN+SOC single point with band energies, 3 runs (4 atoms, 432 k-points): from 7 s (bands at 17 k-points) to 10 s (bands at 97 k-points) on 4 vCPUs (AMD EPYC), summing to 26 s.", "BoltzTraP2, band interpolation and Boltzmann transport (4 atoms, 7 bands, 135 irreducible k-points): 12 s on 4 vCPUs (Intel Xeon).", "BoltzTraP2, band interpolation and search for valleys (4 atoms, 7 bands, 135 irreducible k-points): 4 s on 4 vCPUs (Intel Xeon).", "Together these used 2.8 vCPU-minutes."]}}